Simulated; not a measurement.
{"formula": "Mg8Ru", "space_group": "I4/mmm", "property": "relaxed structure and formation energy", "method": {"name": "r²SCAN", "program": "dft", "known_error": "On alloys and other crystals with few anions or none in our tests, it missed measured formation enthalpies by 0.05 eV per atom and volumes by 1.5% on average. Its competing phases and elements may have used any of our builds. Put on one zero, their energies agreed within 0.13 meV per atom in nine of ten, but about one magnetic run in fifty ended in another state."}, "notes": ["A learned potential took the relaxation's first steps, and DFT finished it. No distortion of lower symmetry was looked for, except any that an order of spins or orbitals brings, so the crystal may be unstable against one.", "The hull is built from a list of measured and predicted phases of these elements, in the same method. Most of those were relaxed by a learned potential and then loosely by DFT, which in a few left the potential's cell as it was.", "In our tests the cohesive energies of 22 transition metals missed by 0.4 eV per atom on average, and a compound carries its elements' errors in proportion.", "The states at the Fermi level are averaged over about 0.1 eV.", "A label such as Mg1 counts that element's sites, in the structure's order.", "The formation energy is relative to hcp Mg and hcp Ru.", "Our list of phases has no other structure of this formula, so none was compared."], "values": {"formation_energy_eV_per_atom": 0.009, "energy_above_hull_meV_per_atom": 47, "cohesive_energy_eV_per_atom": 2.21, "band_gap_eV": 0.0, "states_at_fermi_level_per_eV_per_atom": 0.29, "unenhanced_sommerfeld_coefficient_mJ_per_K2_per_mol_of_atoms": 0.68, "density_g_per_cm3": 2.7, "volume_Å3_per_atom": 20.2, "magnetic_order": "none", "dimensions_of_bonding": 3, "is_polar": false, "nearest_neighbours_Å": {"Mg–Ru": 2.76, "Mg–Mg": 2.96}, "neighbours": {"Mg1": "2 Ru at 2.76 Å and 12 Mg (6 at 2.96 to 3.01 and 6 at 3.43 to 3.59 Å)", "Mg2": "13 Mg (8 at 2.96 to 3.02 and 5 at 3.48 to 3.59 Å) and 1 Ru at 3.35 Å", "Ru": "12 Mg (8 at 2.76 and 4 at 3.35 Å)"}, "shortest_distances_of_other_pairs_Å": {"Ru–Ru": 3.5}, "lowest_mixture_of_other_formulas": [{"formula": "Mg", "share_of_atoms": 0.722}, {"formula": "Mg3Ru2", "space_group": "P4_132", "share_of_atoms": 0.278, "formation_energy_eV_per_atom": -0.138, "structure_is_from": "the Materials Project"}], "energy_above_that_mixture_meV_per_atom": 47}, "structure": {"cell": {"a": 10.185, "c": 3.505}, "sites": [["Mg", "8h", 0.3522, 0.3522, 0], ["Mg", "8i", 0.3293, 0, 0], ["Ru", "2a", 0, 0, 0]], "relaxed_in": "r²SCAN", "before_relaxation": {"source": "a calculated one from the Alexandria database", "space_group": "I4/mmm", "cell": {"a": 10.18, "c": 3.552}, "sites": [["Mg", "8h", 0.3513, 0.3513, 0], ["Mg", "8i", 0.3292, 0, 0], ["Ru", "2a", 0, 0, 0]]}}, "notes_on_the_results": {"notes": ["The relaxed crystal is itself among the listed phases, one from Alexandria.", "No lower state came from starting with parallel or opposed spins.", "Its electrons could fill whole bands, but these overlap the next by at least 1.55 eV."]}, "run_times": {"relaxation_and_ground_state": ["The learned potential PET-MAD, first guess at the structure, which DFT may not use (9 atoms): 18 s on 4 vCPUs (Intel Xeon).", "r²SCAN single point, 6 runs: from 4 s (9 atoms, 180 k-points, light settings) to 48 s (18 atoms, 96 k-points, spin-polarised, light settings) on 4 vCPUs (Intel Xeon), summing to 98 s.", "r²SCAN single point, 2 runs (9 atoms): 6 s (648 k-points) and 11 s (180 k-points, spin-polarised, light settings) on 16 vCPUs.", "r²SCAN single point (9 atoms, 180 k-points, spin-polarised, light settings): 3 s on one H100 GPU.", "r²SCAN relaxation, 2 runs (9 atoms): 22 s (375 k-points, 5 steps) and 36 s (648 k-points, 7 steps) on 4 vCPUs.", "r²SCAN single point with band energies (9 atoms, 375 k-points, bands at 134 k-points): 14 s on 4 vCPUs (Intel Xeon 6975P-C).", "Together these used 17 vCPU-minutes and 3 s of an H100."]}}